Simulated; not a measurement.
{"formula": "SrTcO3", "space_group": "Imma", "property": "relaxed structure and formation energy", "method": {"name": "r²SCAN", "program": "dft", "known_error": "On oxides and halides in our tests, it missed measured formation enthalpies by 0.07 eV per atom and volumes by 1% on average. Its competing phases and elements may have used any of our builds. Put on one zero, their energies agreed within 0.13 meV per atom in nine of ten, but about one magnetic run in fifty ended in another state."}, "notes": ["The hull is built from a list of measured and predicted phases of these elements, in the same method. Most of those were relaxed by a learned potential and then loosely by DFT, which in a few left the potential's cell as it was.", "In our tests the cohesive energies of 22 transition metals missed by 0.4 eV per atom on average, and a compound carries its elements' errors in proportion.", "The density takes Tc's mass number as 98.", "A label such as O1 counts that element's sites, in the structure's order.", "The formation energy is relative to fcc Sr (ferromagnetic in r²SCAN, unlike the real metal; the moments lower that metal by about 8 meV per Sr atom), hcp Tc and O₂ molecules.", "Technetium has no stable isotope, so this crystal is radioactive.", "r²SCAN can choose the wrong magnetic order, or give one to a crystal that really has none."], "caution": "Some of these results are doubtful; see the notes after them.", "structure": {"cell": {"a": 5.577, "b": 7.88, "c": 5.632}, "sites": [["Sr", "4e", 0, 0.25, 0.497], ["Tc", "4a", 0, 0, 0], ["O", "4e", 0, 0.25, 0.9459], ["O", "8g", 0.25, 0.0284, 0.25]], "relaxed_in": "r²SCAN", "before_relaxation": {"source": "a calculated one from the Materials Project", "space_group": "Imma", "cell": {"a": 5.587, "b": 7.916, "c": 5.677}, "sites": [["Sr", "4e", 0, 0.25, 0.495], ["Tc", "4a", 0, 0, 0], ["O", "4e", 0, 0.25, 0.9322], ["O", "8g", 0.25, 0.0373, 0.25]]}}, "values": {"formation_energy_eV_per_atom": -2.427, "energy_above_hull_meV_per_atom": 0, "cohesive_energy_eV_per_atom": 5.74, "band_gap_eV": 1.38, "gap_is_direct": false, "least_direct_gap_eV": 1.4, "density_g_per_cm3": 6.27, "volume_Å3_per_atom": 12.38, "magnetic_order": "antiferromagnetic", "kind_of_order_is_decided_in_this_method": true, "net_moment_μB_per_formula_unit": 0.0, "dimensions_of_bonding": 3, "is_polar": false, "nearest_neighbours_Å": {"Tc–O": 1.99, "Sr–O": 2.53}, "neighbours": {"Sr": "12 O at 2.53 to 3.10 Å [SrO₁₂ cuboctahedron]", "Tc": "6 O at 1.99 Å [TcO₆ octahedron]", "O1": "2 Tc at 1.99 Å (162° apart) and 4 Sr (1 at 2.53, 2 at 2.81 and 1 at 3.10 Å)", "O2": "2 Tc at 1.99 Å (167° apart) and 4 Sr (2 at 2.63 and 2 at 2.96 Å)"}, "shortest_distances_of_other_pairs_Å": {"Sr–Tc": 3.41, "Sr–Sr": 3.94, "Tc–Tc": 3.94}, "lowest_mixture_of_other_formulas": [{"formula": "Sr3Tc2O7", "space_group": "I4/mmm", "share_of_atoms": 0.8, "formation_energy_eV_per_atom": -2.541, "structure_is_by_analogy": true}, {"formula": "TcO2", "space_group": "P2_1/c", "share_of_atoms": 0.2, "formation_energy_eV_per_atom": -1.667, "structure_is_from": "the Materials Project"}], "energy_above_that_mixture_meV_per_atom": -61}, "notes_on_the_results": {"notes": ["DFT reaches this structure both by itself and after a learned potential has taken the relaxation's first steps. No distortion of lower symmetry was looked for, except any that an order of spins or orbitals brings, so the crystal may be unstable against one.", "Through its 12 O, Sr shares faces with 6 Sr and 8 Tc, and corners with 12 Sr. Through its 6 O, Tc shares faces with 8 Sr, and corners with 6 Tc (Tc–O–Tc 162 to 167°).", "Another structure of this formula, one from the Materials Project in space group Pnma, lies 1 meV per atom below the crystal, which counts as a tie, and has nearly the same volume.", "The relaxed crystal is itself among the listed phases, one from the Materials Project, and the Materials Project or the COD lists a sample in its space group.", "The band gap is indirect, from the zone-boundary point k = (0.5, 0, 0.5) to Γ. The least direct gap lies at the zone-boundary point k = (0.5, 0, 0.5). Here k is in the reciprocal axes of the conventional cell.", "Without a U, the gap in r²SCAN of a compound with moments on an open d shell can be several times too narrow."]}, "run_times": {"relaxation_and_ground_state": ["The learned potential PET-MAD, first guess at the structure, which DFT may not use (10 atoms): 11 s on 4 vCPUs (AMD EPYC).", "r²SCAN single point, 5 runs (10 atoms): from 8 s (6×6×6 k-mesh, light settings) to 16 s (6×6×6 k-mesh, spin-polarised, light settings) on 4 vCPUs (AMD EPYC), summing to 57 s.", "r²SCAN single point, 7 runs (spin-polarised): from 5 s (20 atoms, 108 k-points, light settings) to 14 s (10 atoms, 300 k-points) on 16 vCPUs (AMD EPYC), summing to 70 s.", "r²SCAN relaxation, 4 runs (spin-polarised): from 9 s (10 atoms, 5×5×5 k-mesh, 3 steps) to 19 s (20 atoms, 32 k-points, 8 steps) on 16 vCPUs (AMD EPYC), summing to 58 s.", "r²SCAN single point with band energies, 2 runs (10 atoms, 300 k-points, spin-polarised): 12 s (bands at 47 k-points) and 18 s (bands at 143 k-points) on 16 vCPUs (AMD EPYC).", "Together these used 47 vCPU-minutes."]}}